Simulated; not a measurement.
{"formula": "Cs3NpF6", "space_group": "C2/m", "property": "effective masses", "method": {"name": "r²SCAN without spin–orbit coupling or phonons, as the bare bands' conductivity masses, averaged over each edge's carriers at 300 K", "program": "The DFT code and BoltzTraP2 26.3.1"}, "notes": ["A carrier's mass is the harmonic mean over directions.", "The distance to the next band is the least at one k-point, among the states within 0.1 eV of the edge.", "A density-of-states mass is that of one band with both spins which would hold as many carriers.", "The moments are held in their order, which a real crystal may have lost at 300 K. Another order, even of nearly the same energy, can halve or double a heavy mass.", "Values are capped at 50 mₑ. A heavier mass is only rough, and the interpolation's noise can make it far too light.", "In reality an actinide's 5f bands are much changed by spin–orbit coupling and by correlation, which are left out, so the figures for any edge that is made of them are only a rough guide.", "Coordinates of k are in the reciprocal axes of the conventional cell.", "The remaining notes are on the crystal's structure and ground state.", "A partly filled 5f shell has several states in r²SCAN, and a calculation can end in one that is up to 0.1 eV per atom above the lowest, with another gap and another ranking of the magnetic orders.", "The ground state's moments on neptunium are the spins alone, without the orbital moments that spin–orbit coupling brings. The real moments on neptunium, and their order, may be quite different, or they may vanish.", "r²SCAN puts the filled 5f levels of neptunium too high and the empty ones too low, so the real gap may be much wider than r²SCAN's, as it was by 1.5 to 2 eV in our tests of three dioxides.", "With spin–orbit coupling a gap in r²SCAN is usually too narrow, so it needn't be nearer the real one than the gap without.", "r²SCAN can choose the wrong magnetic order, or give one to a crystal that really has none."], "caution": "Some of these results are doubtful; see the notes after them.", "structure": {"cell": {"a": 12.188, "b": 7.003, "c": 7.183, "beta": 124.2}, "sites": [["Cs", "2a", 0, 0, 0], ["Cs", "4i", 0.2475, 0, 0.7274], ["Np", "2d", 0, 0.5, 0.5], ["F", "4i", 0.2873, 0, 0.1758], ["F", "8j", 0.0706, 0.2735, 0.355]], "relaxed_in": "r²SCAN", "starting_structure": "a calculated one from the Alexandria database"}, "values": {"electron_mass_mₑ": 0.5, "electron_masses_by_direction_mₑ": {"at 9° from the normal to the bc plane": 0.46, "along b": 0.5, "at 9° from c": 0.56}, "electron_density_of_states_mass_mₑ": 0.32, "effective_density_of_conduction_states_at_300_K_per_cm3": 4.6e+18, "conduction_bottom_at": "Γ", "distance_to_the_next_conduction_band_of_its_spin_eV": 0.65, "distance_to_the_conduction_bottom_of_the_other_spin_eV": 0.09, "hole_mass_mₑ": "over 50", "hole_masses_by_direction_mₑ": {"at 15° from the normal to the bc plane": "over 50", "along b": "over 50", "at 15° from c": "over 50"}, "hole_density_of_states_mass_mₑ": 22, "effective_density_of_valence_states_at_300_K_per_cm3": 2.5e+21, "valence_top_at": "zone-boundary point k = (1, 0, 0)", "distance_to_the_next_valence_band_of_its_spin_eV": 0.17, "distance_to_the_valence_top_of_the_other_spin_eV": "over 3"}, "ground_state": {"method": "r²SCAN", "program": "dft", "energy_above_hull_meV_per_atom": 13, "magnetic_order": "ferromagnetic", "kind_of_order_is_decided_in_this_method": false}, "notes_on_the_results": {"notes": ["Holes, whose edge lies at the zone-boundary point k = (1, 0, 0): 220 mₑ at 15° from the normal to the bc plane, 670 along b and 1100 at 15° from c, with a harmonic mean of 440. Their density-of-states mass, that of one band with both spins which would hold as many carriers as all their valleys do, is 21.8 mₑ. At the edge's own wavevector, the next band of its spin lies 0.20 eV lower. Among the states within 0.1 eV of the edge, that vertical distance falls to about 0.17 eV. The other spin's edge lies about 5.46 eV lower.", "The gap of these bands, 0.98 eV, is well under HSE06's, 2.25, so their edges may be other states than the real ones, or have other shapes.", "The remaining notes are on the crystal's structure and ground state.", "The magnetic order is undecided, since the lowest states are too close to rank with confidence. The spins lie 7.0 Å or more apart and hardly couple, so they would be paramagnetic at all but the lowest temperatures."], "on_the_method": {"known_error": "We have no test on magnets or on bands as narrow as its holes', whose masses depend strongly on the functional, and whose real carriers often hop as small polarons."}}, "run_times": {"this_property": ["r²SCAN single point with band energies, 5 runs (10 atoms, 180 k-points, spin-polarised): from 22 s (bands at 58 k-points) to 83 s (bands at 91 k-points) on 16 vCPUs, summing to 4.0 min.", "BoltzTraP2, band interpolation and Boltzmann transport (10 atoms, 6 bands, 242 irreducible k-points): 5 s on 4 vCPUs (Intel Xeon).", "Together these used 64 vCPU-minutes."]}}